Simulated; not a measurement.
{"formula": "Ag4Zn2Al3", "space_group": "C2/m", "property": "plasma frequency and Fermi velocity", "method": {"name": "r²SCAN", "program": "The DFT code and BoltzTraP2 26.3.1", "known_error": "In our tests on 28 metals, its plasma frequencies missed the measured ones by 13% in the median and were mostly too high, most of all in the magnets Fe and FeSn, at 1.7 and 2.6 times the measured."}, "notes": ["BoltzTraP2 interpolated the bands from 1047 irreducible k-points. The sums over the Fermi surface are at 300 K, without spin–orbit coupling. The plasma frequency is Drude's, unscreened. All electrons are taken to have one mean free path λ, which isn't calculated. Correlations that make electrons heavier are left out."], "structure": {"cell": {"a": 9.02, "b": 2.951, "c": 11.254, "beta": 102.39}, "sites": [["Ag", "4i", 0.1199, 0, 0.4362], ["Ag", "4i", 0.3099, 0, 0.1092], ["Zn", "4i", 0.386, 0, 0.7799], ["Al", "2a", 0, 0, 0], ["Al", "4i", 0.3717, 0, 0.3459]], "relaxed_in": "r²SCAN", "starting_structure": "a calculated one from the Alexandria database"}, "values": {"plasma_frequency_eV": 6.25, "rms_fermi_velocity_1e5_m_per_s": 9.85, "resistivity_times_mean_free_path_1e-16_ohm_m2": 13.2, "lowest_plasma_frequency_eV": 6.08, "highest_plasma_frequency_eV": 6.36, "resistivity_times_mean_free_path_along_best_axis_1e-16_ohm_m2": 12.3, "resistivity_times_mean_free_path_along_worst_axis_1e-16_ohm_m2": 14.9}, "ground_state": {"method": "r²SCAN", "program": "dft", "energy_above_hull_meV_per_atom": 38, "magnetic_order": "none"}, "notes_on_the_results": {"notes": ["The plasma frequency is 6.36 eV along [10−1], 6.31 along b and 6.08 at 14° from [101], with a root mean square of 6.25. On their own k-mesh, these sums have 0.25 states per eV and atom at the Fermi level.", "The resistivity times λ is 12.3 × 10⁻¹⁶ Ω m² along b, 12.8 at 13° from [10−1] and 14.9 along [101], with a harmonic mean of 13.2."]}, "run_times": {"this_property": ["r²SCAN single point with band energies, 6 runs (9 atoms, 405 k-points): from 10 s (bands at 143 k-points) to 14 s (bands at 523 k-points) on 16 vCPUs (AMD EPYC), summing to 73 s.", "BoltzTraP2, band interpolation and Boltzmann transport, 3 runs (9 atoms, 7 bands): from 16 s (143 irreducible k-points) to 17 s (414 irreducible k-points) on 4 vCPUs (AMD EPYC), summing to 49 s.", "Together these used 23 vCPU-minutes."]}}